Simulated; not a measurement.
{"formula": "Fe14IrZn", "space_group": "Cmmm", "property": "magnetic ground state among collinear orders", "method": {"name": "r²SCAN", "program": "dft", "known_error": "On metals of V to Ni other than oxides and halides in our tests, it told rightly whether a magnet has a net moment or is an antiferromagnet in 82 of 96, made strong magnets' net moments 14% too large on average, and gave moments to 13 of 22 that have no magnetic order. Its competing phases and elements may have used any of our builds. Put on one zero, their energies agreed within 0.13 meV per atom in nine of ten, but about one magnetic run in fifty ended in another state."}, "notes": ["The moments are spins alone, and a site's is that within a sphere whose radius is about 0.4 of its atom's shortest bond.", "A label such as Fe1 counts that element's sites, in the structure's order.", "The values with spin–orbit coupling rest on a further run, with no atom moved and the spins started along c. All the others leave it out.", "Moments that are too large can reverse the polarisation's sign, as they do in iron.", "r²SCAN puts the magnetic metals Cr, Fe and Co too low in energy beside many of their compounds, so one that has been made can seem unstable, most of all where that element is among its competing phases.", "In our tests r²SCAN made most magnetic metals' net moments too large, a few by over half. A weak moment can be several times too large, and even a large one may not be real.", "The magnetic orders were compared without spin–orbit coupling, which is strong on Ir, and can change which is lowest."], "caution": "Some of these results are doubtful; see the notes after them.", "values": {"magnetic_order": "ferromagnetic", "kind_of_order_is_decided_in_this_method": true, "net_moment_μB_per_formula_unit": 38.08, "magnetisation_T": 2.3, "site_moments_μB": {"Fe1": 2.77, "Fe2": 2.77, "Fe3": 2.86, "Fe4": 2.84, "Fe5": 2.79, "Fe6": 2.85, "Ir": 0.72, "Zn": -0.09}, "spin_polarisation_at_fermi_level_percent": -41, "with_spin_orbit": {"sizes_of_spin_moments_μB": {"Fe": 2.85, "Ir": 0.72}, "net_spin_moment_μB_per_formula_unit": 38.51}, "without_it_on_the_same_k_points": {"sizes_of_spin_moments_μB": {"Fe": 2.85, "Ir": 0.74}, "net_spin_moment_μB_per_formula_unit": 38.58}, "list_of_orders": [{"order": "parallel spins", "energy_meV_per_magnetic_atom": 0}, {"order": "spins opposed in none of the Fe1–Fe6 pairs at 2.45 Å, none of the Fe2–Fe6 pairs at 2.46 Å, none of the Fe3–Fe5 pairs at 2.49 Å, half of the Fe4–Fe5 pairs at 2.51 Å and none of the Fe4–Fe4 pairs at 2.90 Å", "energy_meV_per_magnetic_atom": 66}, {"order": "spins opposed in none of the Fe1–Fe6 pairs at 2.45 Å, none of the Fe2–Fe6 pairs at 2.46 Å, none of the Fe3–Fe5 pairs at 2.49 Å, half of the Fe4–Fe5 pairs at 2.51 Å and all of the Fe4–Fe4 pairs at 2.90 Å", "energy_meV_per_magnetic_atom": 74}, {"order": "spins opposed in all of the Fe1–Fe6 pairs at 2.45 Å, none of the Fe2–Fe6 pairs at 2.46 Å, none of the Fe3–Fe5 pairs at 2.49 Å, half of the Fe4–Fe5 pairs at 2.51 Å and all of the Fe4–Fe4 pairs at 2.90 Å", "energy_meV_per_magnetic_atom": 182}]}, "structure": {"cell": {"a": 5.815, "b": 8.187, "c": 8.119}, "sites": [["Fe", "2a", 0, 0, 0], ["Fe", "2b", 0.5, 0, 0], ["Fe", "4e", 0.25, 0.25, 0], ["Fe", "4f", 0.25, 0.25, 0.5], ["Fe", "8n", 0, 0.2493, 0.2487], ["Fe", "8o", 0.2491, 0, 0.2434], ["Ir", "2c", 0.5, 0, 0.5], ["Zn", "2d", 0, 0, 0.5]], "relaxed_in": "r²SCAN", "starting_structure": "a calculated one from the Alexandria database"}, "ground_state": {"method": "r²SCAN", "program": "dft", "energy_above_hull_meV_per_atom": 13}, "notes_on_the_results": {"notes": ["By their coarse meshes of k-points, the list's energies can be several meV off.", "The polarisation is averaged over about 0.1 eV, and is negative since it favours the minority spin.", "This is the lowest state found from 40 collinear starts. The list's distances and energies, per Fe, are from rougher runs with fewer k-points, on the structure relaxed from parallel spins. With the two compared states relaxed and with the full k-points, the best other state lies 61 meV per Fe higher. The list leaves out further states, from +107 up."]}}